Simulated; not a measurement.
{"formula": "Ag2ScInO4", "space_group": "P-3m1", "property": "point defect", "of": {"defect": "interstitial H"}, "method": {"name": "r²SCAN supercell at one k-point, searched from several starting structures in PBEsol, corrected for its size, and set against HSE06's band edges", "program": "VASP 6.6.1, with our DFT code for the band edges and the permittivity, and pydefect 0.10.1 for the correction", "known_error": "Hydrogen's levels were 0.07 eV from measured ones on average in eight semiconductors; formation energies were 0.5 eV off for Schottky and Frenkel pairs, nearly all in halides, and a like calculation of neutral oxygen vacancies was 0.8 eV off."}, "notes": ["Charges from +1 to −1 were calculated, in a supercell of 72 atoms whose images lie 9.7 Å apart. There, at one mean-value k-point, away from Γ, VASP relaxed 14 defect structures with PBEsol, and then, with r²SCAN, the best at each charge that the defect held. A relaxation stops, often at its first step in the second functional, once it is predicted to gain under 4 meV more in the first or 8 meV in the second, and that gain is counted. One that runs out of steps may have up to 50 meV left. The size correction (after Kumagai and Oba) uses a static permittivity of 7.9 to 11.8 by axis.", "Steam and hydrogen's other gaseous compounds are counted only as solids at 0 K, so in a crystal that hydrogen reduces easily the true formation energy is higher.", "Only its likeliest places were calculated, so a lower one may have been missed. Only the nearest neighbours are listed, so longer bonds may be left out.", "The remaining notes are on the crystal's structure and ground state.", "r²SCAN puts Cu's and Ag's filled d levels too high, so such a compound's gap is typically 0.8 to 1.5 eV too narrow, and can close."], "structure": {"cell": {"a": 3.243, "c": 12.524}, "sites": [["Ag", "2d", "1/3", "2/3", 0.246], ["Sc", "1a", 0, 0, 0], ["In", "1b", 0, 0, 0.5], ["O", "2d", "1/3", "2/3", 0.0805], ["O", "2d", "1/3", "2/3", 0.4126]], "relaxed_in": "r²SCAN", "starting_structure": "a calculated one from the Open Quantum Materials Database"}, "values": {"host_band_gap_eV": 2.18, "stable_charges": [1, 0], "transition_levels": [{"charges": "+1/0", "above_valence_band_eV": 2.13, "below_conduction_band_eV": 0.05, "kind": "shallow donor"}], "formation_energy_with_fermi_level_at_valence_band_top_eV": {"+1": 0.17, "0": 2.29, "-1": 4.8}, "formation_energy_with_fermi_level_in_mid_gap_eV": 1.26, "growth_for_these_energies": {"chemical_potentials_from_elements_at_0_K_eV": {"H": -1.33}, "in_equilibrium_with": ["elemental Ag", "solid AgInO₂ from the Materials Project", "solid In₂O₃ from the Materials Project", "solid InO(OH) from the Materials Project"]}}, "ground_state": {"method": "r²SCAN", "program": "our DFT code", "energy_above_hull_meV_per_atom": 3, "magnetic_order": "none"}, "notes_on_the_results": {"notes": ["Aligned by the mean electrostatic potential, HSE06's valence-band top lies 0.64 eV below r²SCAN's, and its conduction-band bottom 0.29 eV above r²SCAN's, whose gap is 1.26 eV with the supercell's settings. Unless it is said below, a deep level stays put while those edges move, so its depth changes by that edge's shift.", "The level (+1/0) is shallow: no deeper state of its electron was found by a search that began in PBEsol, and a hydrogen-like model with a calculated band mass of 0.4 free-electron masses binds it by roughly 0.052 eV. No negative state was found to be stable in the gap (though the crossing (+1/−1) lies only 0.14 eV inside the conduction band).", "At a charge of +1, it has 1 O at 0.98 Å.", "At a charge of −1 it or the atoms near it can rearrange, but the best such structure that was found misses being stable by 0.33 eV where it comes nearest: it has 3 Ag at 1.91 Å.", "By these energies the crystal can't form from O₂ at 1000 K and 1 bar (−1.10 eV for O), so, of the growths that its competing phases allow, the one that needs the least of that gas is taken, whether or not it is the best. These energies put the crystal 3 meV per atom above its competing phases of other formulas, which is within the functional's error, so it is taken as level with them, which narrows the chemical potentials' range or fixes them. From H₂ gas at 1000 K and 1 bar, whatever else that would form, H⁺ costs −0.45 eV with the Fermi level at the valence-band top."]}, "run_times": {"this_property": ["Our DFT code, r²SCAN single point (8 atoms, 98 k-points): 7 s on 4 vCPUs (Intel Xeon).", "Our DFT code, HSE06 single point with band energies (8 atoms, 225 k-points, bands at 2 k-points): 63 s on 16 vCPUs (AMD EPYC).", "Our DFT code, r²SCAN single point with band energies (8 atoms, 225 k-points, bands at 4 k-points): 7 s on 4 vCPUs (Intel Xeon).", "Our DFT code, r²SCAN DFPT Γ-point phonons, permittivity and Born charges with their ground state (8 atoms, 225 k-points, further k-points of its own for the field's response): 25 s on 16 vCPUs (AMD EPYC).", "pydefect, finite-size charge corrections, 14 runs: 2 s each on 4 vCPUs, summing to 28 s.", "Its runs, timed or not, include those on the perfect crystal, and any on an element, but not those behind its hull of competing phases."]}}